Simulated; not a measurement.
{"formula": "NiC4N6", "space_group": "P4_2/mnm", "property": "refractive index and optical absorption", "method": {"name": "r²SCAN by independent particles, moved to HSE06's gap, without excitons, local fields, phonons or spin–orbit coupling", "program": "dft", "known_error": "We have no test on magnets, and in our tests on 54 other crystals with direct gaps over 1.2 eV, it missed the refractive index measured below the gap by 3% on average."}, "notes": ["In a magnet one shift for all transitions is crude, and those within an ion's own shell, which colour many such crystals, are missing.", "HSE06 can open a false gap in a magnetic chalcogenide, pnictide or intermetallic compound of V, Cr, Fe, Co or Ni that is really a metal, or make a real gap far too wide: in one of our tests three times the measured one.", "The onsets share the error of HSE06's gap. In our tests on 44 magnetic insulators of 3d metals, HSE06 missed the measured gap, mostly an edge of absorption, by 0.7 eV on average, and was usually too wide.", "The remaining notes are on the crystal's structure and ground state.", "r²SCAN can choose the wrong magnetic order, or give one to a crystal that really has none."], "caution": "The crystal's structure or ground state is in some doubt; see the notes after the results.", "structure": {"cell": {"a": 6.659, "c": 7.284}, "sites": [["Ni", "2a", 0, 0, 0], ["C", "8j", 0.2986, 0.2986, 0.1547], ["N", "4f", 0.229, 0.229, 0], ["N", "8j", 0.3523, 0.3523, 0.2982]], "relaxed_in": "r²SCAN", "starting_structure": "a calculated one from the Materials Cloud three-dimensional crystals database, as copied in the data set Massive Atomic Diversity"}, "values": {"refractive_index_at_long_wavelengths": 1.7, "electronic_permittivity": 2.88, "refractive_index_at_589_nm": 1.72, "refractive_index_at_589_nm_by_polarisation": {"across c": 1.55, "along c": 2.03}, "birefringence_at_long_wavelengths": 0.462, "birefringence_at_589_nm": 0.487, "abbe_number": 39, "onset_of_direct_absorption_at_1_per_μm_eV": 5.07, "onset_above_band_gap_eV": 0.73, "onset_of_direct_absorption_at_10_per_μm_eV": 5.37, "direct_absorption_at_589_nm_per_μm": 0, "efficiency_of_an_ideal_solar_cell_0.5_μm_thick_by_direct_absorption_percent": 0.0}, "ground_state": {"method": "r²SCAN", "program": "dft", "energy_above_hull_meV_per_atom": 323, "magnetic_order": "ferromagnetic"}, "notes_on_the_results": {"notes": ["Every transition is moved up by 1.97 eV, which makes the least direct gap 4.34 eV, as in HSE06. That is also its band gap.", "The transition across r²SCAN's least direct gap, at Γ, is forbidden or nearly so: its Kane energy 2|p|²/m is under 0.01 eV. No transition at that point up to 3.0 eV higher has a mean Kane energy of 1 eV.", "Direct absorption that is under 1 per μm, but can still matter in a thick piece, begins at the least direct gap of 4.34 eV.", "Some polarisation reaches 1 per μm at 5.04 eV, and at 5.22 eV all of them do, a spread of 0.18 eV. By axis, it is first reached at 5.04 eV across c and 5.22 eV along c.", "Up to 11 eV, the mean ε₂, smoothed, has peaks of 0.65 at 5.4 eV, 0.86 at 6.5 eV, 6.1 at 8.3 eV and 4.6 at 10.6 eV.", "The remaining notes are on the crystal's structure and ground state.", "Without a U, the gap in r²SCAN of a compound with moments on an open d shell can be several times too narrow."]}, "run_times": {"this_property": ["HSE06 single point with band energies (22 atoms, 32 k-points, bands at 1 k-point, spin-polarised): 38 s on 16 vCPUs (Intel Xeon).", "r²SCAN single point with independent-particle optics, 2 runs (22 atoms, 128 k-points, spin-polarised): 27 s (1 k-point for the optics, 42 empty bands) and 2.7 min (79 empty bands) on 16 vCPUs (AMD EPYC).", "Together these used 61 vCPU-minutes."]}}